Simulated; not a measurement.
{"material": "amorphous Hf₀.₆Ti₀.₄O₁.₄₅N₀.₃₆ on GaN", "family": "amorphous insulators on GaN and silicon carbide", "design": {"channel": "GaN", "host": "Hf", "guest": "Ti", "share": 0.4, "nitrogen": 0.2}, "what": "one periodic stack of amorphous Hf₀.₆Ti₀.₄O₁.₄₅N₀.₃₆ and GaN(0001), with two interfaces", "formula": "Ga120Hf24Ti16H18N136O65", "method": "Quenched from the melt with the learned potential PET-MAD, and partly relaxed in r²SCAN with the channel's inner planes held. The barriers use this stack's line-up, HSE06 edges for the channel, and dielectric-dependent PBE0 edges for the vibrating glass. The channel is two mirrored halves, whose backs are capped with hydrogen and face each other across a gap.", "check_against_measurements": {"summary": "Barriers for holes were compared with 18 photoemission values from three groups, mostly of simple oxides on GaN. A change of insulator within one group's values was 0.63 eV off, against 1.03 eV for predicting no change, but among the metal oxides alone it was hardly better than predicting no change. Barriers for electrons failed the same check (1.6 eV off, no better than no change), and oxynitrides, the interface's own dipole and the other properties are unchecked.", "properties": {"barrier for holes": {"bar": "missed, with an error in a change of 0.63 eV, where 0.5 was allowed and predicting no change gives 1.03", "least_change_taken_as_resolved": "0.65 eV"}}, "failed": {"barrier for electrons": "an error in a change of 1.63 eV, against a bar of 0.50 and 1.60 for predicting no change"}}, "known_limit": "Against 12 measured cases on GaN and SiC, ten of this method's conduction edges were within about 0.8 eV, as often high as low. MgO's was about 3 eV too low, and that of an oxide of Al and Ti 1.5 eV too high. So a change in the barrier for electrons between insulators was no better than predicting none.", "caveats": ["By our own rule, a cell is partly crystallised if its cations' strongest Bragg peak is over half a perfect crystal's. Glassy ones have 0.15 to 0.4 of it, and some lie between.", "The hybrid's gaps of these glasses can miss those of real films by about 2 eV either way. Silica's is 9.9 eV against a measured 8.9 (Afanas'ev and Stesmans, 2000), and MgO's barriers on GaN are 2.3 eV for holes and 0.1 for electrons, against a measured 1.2 and 2.8 (Supardan and colleagues, 2019)."], "against_photoemission": "This very pair wasn't compared. In the check's HfO₂ on GaN, the barrier for holes is 0.31 eV above the median of 2 series of measurements (whose values span 1.3 eV). Nitrogen moves the valence edge, and this design may miss by another amount.", "quench_ps": 13.8, "partly_crystallised": false, "strongest_bragg_peak_of_the_cations": 0.323, "barriers_ev": {"electrons": 0.501, "holes": 0.375}, "r2scan_gap_at_one_k_point_ev": 2.095, "largest_force_left_ev_angstrom": 0.102, "structure_from_learned_potential": {"lattice_angstrom": [[9.567, 5.524, 0.0], [-9.567, 5.524, 0.0], [0.0, 0.0, 44.53]], "sites_fractional": [["Ga", 0.0034, 0.4971, 0.6299], ["Ga", 0.1679, 0.83, 0.631], ["Ga", 0.9985, 0.9975, 0.6278], ["Ga", 0.1658, 0.3304, 0.6284], ["Ga", 0.337, 0.6657, 0.6325], ["Ga", 0.33, 0.1604, 0.6318], ["Ga", 0.4976, 0.4958, 0.6306], ["Ga", 0.6663, 0.8331, 0.6285], ["Ga", 0.5005, 0.9976, 0.629], ["Ga", 0.6644, 0.3304, 0.6298], ["Ga", 0.8342, 0.6667, 0.63], ["Ga", 0.8356, 0.1655, 0.6272], ["N", 0.17, 0.6638, 0.6158], ["N", 0.3339, 0.9982, 0.6156], ["N", 0.1673, 0.1643, 0.6155], ["N", 0.3336, 0.4986, 0.6161], ["N", 0.499, 0.8309, 0.6156], ["N", 0.4969, 0.3293, 0.6162], ["N", 0.664, 0.6626, 0.6161], ["N", 0.8322, 0.9973, 0.6141], ["N", 0.6659, 0.1653, 0.6149], ["N", 0.8342, 0.4984, 0.6172], ["N", 0.0017, 0.8308, 0.6155], ["N", 0.0024, 0.3329, 0.6139], ["Ga", 0.1676, 0.6664, 0.5723], ["Ga", 0.3334, 0.0, 0.572], ["Ga", 0.1675, 0.1667, 0.5716], ["Ga", 0.3336, 0.5005, 0.5721], ["Ga", 0.4991, 0.8325, 0.5717], ["Ga", 0.4991, 0.3326, 0.5722], ["Ga", 0.6661, 0.6658, 0.5719], ["Ga", 0.8332, 0.9996, 0.5708], ["Ga", 0.6662, 0.1664, 0.5714], ["Ga", 0.8337, 0.4998, 0.5723], ["Ga", 0.001, 0.8328, 0.5717], ["Ga", 0.0008, 0.334, 0.5709], ["N", 0.0, 0.5, 0.5574], ["N", 0.1667, 0.8333, 0.5574], ["N", 0.0, 0.0, 0.5574], ["N", 0.1667, 0.3333, 0.5574], ["N", 0.3333, 0.6667, 0.5574], ["N", 0.3333, 0.1667, 0.5574], ["N", 0.5, 0.5, 0.5574], ["N", 0.6667, 0.8333, 0.5574], ["N", 0.5, 0.0, 0.5574], ["N", 0.6667, 0.3333, 0.5574], ["N", 0.8333, 0.6667, 0.5574], ["N", 0.8333, 0.1667, 0.5574], ["Ga", 0.0, 0.5, 0.5134], ["Ga", 0.1667, 0.8333, 0.5134], ["Ga", 0.0, 0.0, 0.5134], ["Ga", 0.1667, 0.3333, 0.5134], ["Ga", 0.3333, 0.6667, 0.5134], ["Ga", 0.3333, 0.1667, 0.5134], ["Ga", 0.5, 0.5, 0.5134], ["Ga", 0.6667, 0.8333, 0.5134], ["Ga", 0.5, 0.0, 0.5134], ["Ga", 0.6667, 0.3333, 0.5134], ["Ga", 0.8333, 0.6667, 0.5134], ["Ga", 0.8333, 0.1667, 0.5134], ["N", 0.1667, 0.6667, 0.4991], ["N", 0.3333, 1.0, 0.4991], ["N", 0.1667, 0.1667, 0.4991], ["N", 0.3333, 0.5, 0.4991], ["N", 0.5, 0.8333, 0.4991], ["N", 0.5, 0.3333, 0.4991], ["N", 0.6667, 0.6667, 0.4991], ["N", 0.8333, 1.0, 0.4991], ["N", 0.6667, 0.1667, 0.4991], ["N", 0.8333, 0.5, 0.4991], ["N", 0.0, 0.8333, 0.4991], ["N", 1.0, 0.3333, 0.4991], ["Ga", 0.1667, 0.6667, 0.4551], ["Ga", 0.3333, 1.0, 0.4551], ["Ga", 0.1667, 0.1667, 0.4551], ["Ga", 0.3333, 0.5, 0.4551], ["Ga", 0.5, 0.8333, 0.4551], ["Ga", 0.5, 0.3333, 0.4551], ["Ga", 0.6667, 0.6667, 0.4551], ["Ga", 0.8333, 1.0, 0.4551], ["Ga", 0.6667, 0.1667, 0.4551], ["Ga", 0.8333, 0.5, 0.4551], ["Ga", 0.0, 0.8333, 0.4551], ["Ga", 1.0, 0.3333, 0.4551], ["N", 0.0, 0.5, 0.4407], ["N", 0.1667, 0.8333, 0.4407], ["N", 0.0, 0.0, 0.4407], ["N", 0.1667, 0.3333, 0.4407], ["N", 0.3333, 0.6667, 0.4407], ["N", 0.3333, 0.1667, 0.4407], ["N", 0.5, 0.5, 0.4407], ["N", 0.6667, 0.8333, 0.4407], ["N", 0.5, 0.0, 0.4407], ["N", 0.6667, 0.3333, 0.4407], ["N", 0.8333, 0.6667, 0.4407], ["N", 0.8333, 0.1667, 0.4407], ["Ga", 0.0, 0.5, 0.3968], ["Ga", 0.1667, 0.8333, 0.3968], ["Ga", 0.0, 0.0, 0.3968], ["Ga", 0.1667, 0.3333, 0.3968], ["Ga", 0.3333, 0.6667, 0.3968], ["Ga", 0.3333, 0.1667, 0.3968], ["Ga", 0.5, 0.5, 0.3968], ["Ga", 0.6667, 0.8333, 0.3968], ["Ga", 0.5, 0.0, 0.3968], ["Ga", 0.6667, 0.3333, 0.3968], ["Ga", 0.8333, 0.6667, 0.3968], ["Ga", 0.8333, 0.1667, 0.3968], ["N", 0.1667, 0.6667, 0.3824], ["N", 0.3333, 1.0, 0.3824], ["N", 0.1667, 0.1667, 0.3824], ["N", 0.3333, 0.5, 0.3824], ["N", 0.5, 0.8333, 0.3824], ["N", 0.5, 0.3333, 0.3824], ["N", 0.6667, 0.6667, 0.3824], ["N", 0.8333, 1.0, 0.3824], ["N", 0.6667, 0.1667, 0.3824], ["N", 0.8333, 0.5, 0.3824], ["N", 0.0, 0.8333, 0.3824], ["N", 1.0, 0.3333, 0.3824], ["H", 0.3333, 1.0, 0.3595], ["H", 0.1667, 0.1667, 0.3595], ["H", 0.3333, 0.5, 0.3595], ["H", 0.5, 0.8333, 0.3595], ["H", 0.6667, 0.6667, 0.3595], ["H", 0.6667, 0.1667, 0.3595], ["H", 0.8333, 0.5, 0.3595], ["H", 0.0, 0.8333, 0.3595], ["H", 1.0, 0.3333, 0.3595], ["Ga", 0.0024, 0.5057, 0.9986], ["Ga", 0.1707, 0.839, 0.001], ["Ga", 0.0009, 0.0015, 0.9989], ["Ga", 0.1632, 0.3342, 0.0017], ["Ga", 0.3355, 0.6656, 0.0022], ["Ga", 0.3324, 0.1707, 0.0005], ["Ga", 0.5036, 0.5024, 0.0049], ["Ga", 0.6681, 0.8347, 0.9965], ["Ga", 0.5031, 0.0, 1.0], ["Ga", 0.667, 0.331, 0.9964], ["Ga", 0.8341, 0.6675, 0.0008], ["Ga", 0.8382, 0.1728, 0.0001], ["N", 0.1703, 0.6712, 0.0143], ["N", 0.3389, 0.0051, 0.014], ["N", 0.1636, 0.1675, 0.0149], ["N", 0.3329, 0.4986, 0.0159], ["N", 0.5036, 0.8342, 0.0141], ["N", 0.5028, 0.3322, 0.0145], ["N", 0.6701, 0.6732, 0.015], ["N", 0.8335, 0.0017, 0.0126], ["N", 0.6679, 0.1678, 0.0137], ["N", 0.8318, 0.4986, 0.0134], ["N", 0.0009, 0.8347, 0.0144], ["N", 0.0001, 0.3392, 0.0152], ["Ga", 0.1666, 0.6668, 0.0583], ["Ga", 0.3345, 0.0007, 0.0582], ["Ga", 0.1659, 0.1664, 0.0585], ["Ga", 0.3326, 0.4995, 0.0594], ["Ga", 0.5016, 0.8338, 0.0581], ["Ga", 0.501, 0.3321, 0.0584], ["Ga", 0.6681, 0.6691, 0.0586], ["Ga", 0.8331, 0.9999, 0.0573], ["Ga", 0.6669, 0.1674, 0.0577], ["Ga", 0.8328, 0.499, 0.0575], ["Ga", 0.9999, 0.8338, 0.0583], ["Ga", 0.9997, 0.3342, 0.0585], ["N", 0.0, 0.5, 0.0727], ["N", 0.1667, 0.8333, 0.0727], ["N", 0.0, 0.0, 0.0727], ["N", 0.1667, 0.3333, 0.0727], ["N", 0.3333, 0.6667, 0.0727], ["N", 0.3333, 0.1667, 0.0727], ["N", 0.5, 0.5, 0.0727], ["N", 0.6667, 0.8333, 0.0727], ["N", 0.5, 0.0, 0.0727], ["N", 0.6667, 0.3333, 0.0727], ["N", 0.8333, 0.6667, 0.0727], ["N", 0.8333, 0.1667, 0.0727], ["Ga", 0.0, 0.5, 0.1166], ["Ga", 0.1667, 0.8333, 0.1166], ["Ga", 0.0, 0.0, 0.1166], ["Ga", 0.1667, 0.3333, 0.1166], ["Ga", 0.3333, 0.6667, 0.1166], ["Ga", 0.3333, 0.1667, 0.1166], ["Ga", 0.5, 0.5, 0.1166], ["Ga", 0.6667, 0.8333, 0.1166], ["Ga", 0.5, 0.0, 0.1166], ["Ga", 0.6667, 0.3333, 0.1166], ["Ga", 0.8333, 0.6667, 0.1166], ["Ga", 0.8333, 0.1667, 0.1166], ["N", 0.1667, 0.6667, 0.131], ["N", 0.3333, 1.0, 0.131], ["N", 0.1667, 0.1667, 0.131], ["N", 0.3333, 0.5, 0.131], ["N", 0.5, 0.8333, 0.131], ["N", 0.5, 0.3333, 0.131], ["N", 0.6667, 0.6667, 0.131], ["N", 0.8333, 1.0, 0.131], ["N", 0.6667, 0.1667, 0.131], ["N", 0.8333, 0.5, 0.131], ["N", 0.0, 0.8333, 0.131], ["N", 1.0, 0.3333, 0.131], ["Ga", 0.1667, 0.6667, 0.175], ["Ga", 0.3333, 1.0, 0.175], ["Ga", 0.1667, 0.1667, 0.175], ["Ga", 0.3333, 0.5, 0.175], ["Ga", 0.5, 0.8333, 0.175], ["Ga", 0.5, 0.3333, 0.175], ["Ga", 0.6667, 0.6667, 0.175], ["Ga", 0.8333, 1.0, 0.175], ["Ga", 0.6667, 0.1667, 0.175], ["Ga", 0.8333, 0.5, 0.175], ["Ga", 0.0, 0.8333, 0.175], ["Ga", 1.0, 0.3333, 0.175], ["N", 0.0, 0.5, 0.1893], ["N", 0.1667, 0.8333, 0.1893], ["N", 0.0, 0.0, 0.1893], ["N", 0.1667, 0.3333, 0.1893], ["N", 0.3333, 0.6667, 0.1893], ["N", 0.3333, 0.1667, 0.1893], ["N", 0.5, 0.5, 0.1893], ["N", 0.6667, 0.8333, 0.1893], ["N", 0.5, 0.0, 0.1893], ["N", 0.6667, 0.3333, 0.1893], ["N", 0.8333, 0.6667, 0.1893], ["N", 0.8333, 0.1667, 0.1893], ["Ga", 0.0, 0.5, 0.2333], ["Ga", 0.1667, 0.8333, 0.2333], ["Ga", 0.0, 0.0, 0.2333], ["Ga", 0.1667, 0.3333, 0.2333], ["Ga", 0.3333, 0.6667, 0.2333], ["Ga", 0.3333, 0.1667, 0.2333], ["Ga", 0.5, 0.5, 0.2333], ["Ga", 0.6667, 0.8333, 0.2333], ["Ga", 0.5, 0.0, 0.2333], ["Ga", 0.6667, 0.3333, 0.2333], ["Ga", 0.8333, 0.6667, 0.2333], ["Ga", 0.8333, 0.1667, 0.2333], ["N", 0.1667, 0.6667, 0.2477], ["N", 0.3333, 1.0, 0.2477], ["N", 0.1667, 0.1667, 0.2477], ["N", 0.3333, 0.5, 0.2477], ["N", 0.5, 0.8333, 0.2477], ["N", 0.5, 0.3333, 0.2477], ["N", 0.6667, 0.6667, 0.2477], ["N", 0.8333, 1.0, 0.2477], ["N", 0.6667, 0.1667, 0.2477], ["N", 0.8333, 0.5, 0.2477], ["N", 0.0, 0.8333, 0.2477], ["N", 1.0, 0.3333, 0.2477], ["H", 0.3333, 1.0, 0.2706], ["H", 0.1667, 0.1667, 0.2706], ["H", 0.3333, 0.5, 0.2706], ["H", 0.5, 0.8333, 0.2706], ["H", 0.6667, 0.6667, 0.2706], ["H", 0.6667, 0.1667, 0.2706], ["H", 0.8333, 0.5, 0.2706], ["H", 0.0, 0.8333, 0.2706], ["H", 1.0, 0.3333, 0.2706], ["N", 0.1904, 0.8229, 0.6724], ["Ti", 0.9955, 0.315, 0.6924], ["O", 0.4455, 0.6561, 0.9084], ["O", 0.8109, 0.6602, 0.9591], ["O", 0.2908, 0.4353, 0.7924], ["O", 0.2991, 0.9123, 0.8002], ["O", 0.7914, 0.3163, 0.7708], ["O", 0.6857, 0.0166, 0.7201], ["O", 0.5195, 0.1677, 0.7226], ["O", 0.1766, 0.8645, 0.9595], ["O", 0.9812, 0.693, 0.8406], ["N", 0.4547, 0.4053, 0.9066], ["O", 0.5979, 0.4295, 0.734], ["Hf", 0.6867, 0.1685, 0.9337], ["O", 0.1614, 0.1287, 0.8991], ["Ti", 0.2029, 0.4022, 0.8338], ["O", 0.2022, 0.6177, 0.7794], ["O", 0.2021, 0.9867, 0.7269], ["Hf", 0.9962, 0.4771, 0.759], ["O", 0.0331, 0.4936, 0.6714], ["O", 0.8234, 0.952, 0.8355], ["Ti", 0.4682, 0.8138, 0.935], ["O", 0.0829, 0.0084, 0.8336], ["O", 0.6393, 0.3119, 0.6717], ["Hf", 0.1776, 0.2798, 0.7601], ["Ti", 0.4865, 0.9704, 0.8036], ["Hf", 0.4778, 0.3137, 0.6985], ["O", 0.0534, 0.8649, 0.781], ["O", 0.8275, 0.6939, 0.6711], ["N", 0.0427, 0.5463, 0.8954], ["O", 0.6624, 0.4533, 0.7899], ["Hf", 0.643, 0.4875, 0.9365], ["Hf", 0.396, 0.9532, 0.8814], ["O", 0.607, 0.061, 0.772], ["Hf", 0.1445, 0.7001, 0.8173], ["O", 0.3642, 0.8333, 0.7195], ["O", 0.5433, 0.9893, 0.8446], ["Ti", 0.0309, 0.814, 0.7432], ["O", 0.0158, 0.31, 0.7722], ["Hf", 0.3395, 0.9819, 0.6975], ["N", 0.6561, 0.3179, 0.9525], ["Ti", 0.701, 0.9664, 0.866], ["O", 0.8603, 0.3082, 0.7207], ["Hf", 0.0865, 0.7008, 0.9267], ["O", 0.3668, 0.6591, 0.9607], ["O", 0.9561, 0.9094, 0.7212], ["Ti", 0.4937, 0.434, 0.8059], ["Hf", 0.2502, 0.6156, 0.8813], ["N", 0.0554, 0.2595, 0.8544], ["Ti", 0.9528, 0.9507, 0.8006], ["O", 0.0176, 0.1823, 0.7236], ["Hf", 0.3626, 0.2139, 0.8843], ["O", 0.1605, 0.3247, 0.6713], ["O", 0.4859, 0.7935, 0.798], ["Hf", 0.5886, 0.2595, 0.768], ["O", 0.9968, 0.9811, 0.957], ["O", 0.8185, 0.7515, 0.804], ["O", 0.8338, 0.9695, 0.8949], ["O", 0.1597, 0.3594, 0.9604], ["Hf", 0.5312, 0.8119, 0.7053], ["O", 0.8583, 0.2851, 0.9066], ["O", 0.5911, 0.777, 0.857], ["O", 0.4731, 0.4668, 0.673], ["Ti", 0.8202, 0.8269, 0.6907], ["Hf", 0.5515, 0.5877, 0.8794], ["O", 0.1465, 0.4708, 0.7212], ["Hf", 0.0105, 0.0701, 0.8679], ["N", 0.3151, 0.1416, 0.6747], ["O", 0.7929, 0.4027, 0.8427], ["O", 0.5846, 0.973, 0.9018], ["N", 0.8508, 0.1964, 0.6684], ["O", 0.1318, 0.1184, 0.7845], ["Hf", 0.2894, 0.1029, 0.8124], ["N", 0.6269, 0.5646, 0.8371], ["O", 0.2862, 0.161, 0.9604], ["Ti", 0.6663, 0.604, 0.7499], ["O", 0.3527, 0.2894, 0.8377], ["Hf", 0.3405, 0.4745, 0.9368], ["O", 0.3364, 0.0516, 0.9122], ["N", 0.2996, 0.3016, 0.7221], ["N", 0.3024, 0.785, 0.9137], ["O", 0.3138, 0.0452, 0.8547], ["Ti", 0.653, 0.7344, 0.8187], ["Hf", 0.6866, 0.1725, 0.6932], ["Ti", 0.8245, 0.5777, 0.8219], ["O", 0.671, 0.8319, 0.9537], ["O", 0.065, 0.6633, 0.7325], ["O", 0.844, 0.6675, 0.7465], ["Hf", 0.3175, 0.477, 0.6991], ["O", 0.9809, 0.9936, 0.6692], ["Hf", 0.8324, 0.8225, 0.9298], ["O", 0.9539, 0.5717, 0.7929], ["Ti", 0.0189, 0.3908, 0.934], ["O", 0.3501, 0.5227, 0.857], ["N", 0.7208, 0.6464, 0.9043], ["Ti", 0.6407, 0.2102, 0.8455], ["Ti", 0.1738, 0.0144, 0.9377], ["O", 0.8518, 0.2071, 0.9586], ["O", 0.5179, 0.0031, 0.672], ["O", 0.6666, 0.7336, 0.7204], ["Hf", 0.8134, 0.1401, 0.7561], ["O", 0.6763, 0.8474, 0.6705], ["N", 0.1229, 0.5161, 0.8379], ["Ti", 0.3821, 0.6331, 0.7758], ["O", 0.5557, 0.203, 0.881], ["O", 0.1823, 0.4326, 0.9083], ["Hf", 0.1818, 0.6651, 0.6964], ["O", 0.5293, 0.9871, 0.9577], ["O", 0.8528, 0.0047, 0.7771], ["Hf", 0.9467, 0.3747, 0.865], ["O", 0.5052, 0.4993, 0.9632], ["N", 0.5231, 0.169, 0.8114], ["O", 0.0213, 0.8368, 0.9134], ["N", 0.5494, 0.6088, 0.7847], ["N", 0.0225, 0.5311, 0.9564], ["O", 0.416, 0.6314, 0.7349], ["N", 0.3611, 0.6618, 0.6754], ["Hf", 0.129, 0.0982, 0.7019], ["O", 0.4007, 0.2659, 0.7799], ["O", 0.2829, 0.7812, 0.8537], ["O", 0.7799, 0.1645, 0.8543]]}, "structure_after_r2scan": {"lattice_angstrom": [[9.567, 5.524, 0.0], [-9.567, 5.524, 0.0], [0.0, 0.0, 44.53]], "sites_fractional": [["Ga", 0.0041, 0.4984, 0.6302], ["Ga", 0.168, 0.8308, 0.6315], ["Ga", 0.9988, 0.9989, 0.6277], ["Ga", 0.1657, 0.331, 0.6287], ["Ga", 0.3372, 0.6663, 0.6326], ["Ga", 0.3302, 0.1614, 0.6321], ["Ga", 0.4981, 0.497, 0.6306], ["Ga", 0.6664, 0.8345, 0.6283], ["Ga", 0.5007, 0.9984, 0.6293], ["Ga", 0.6645, 0.3317, 0.6298], ["Ga", 0.8343, 0.6681, 0.6302], ["Ga", 0.8358, 0.1668, 0.6276], ["N", 0.17, 0.665, 0.616], ["N", 0.3343, 0.9988, 0.6159], ["N", 0.1675, 0.1654, 0.6155], ["N", 0.3337, 0.4988, 0.6162], ["N", 0.4992, 0.8321, 0.6156], ["N", 0.4972, 0.3307, 0.6162], ["N", 0.6645, 0.6641, 0.6161], ["N", 0.8326, 0.9989, 0.614], ["N", 0.666, 0.1663, 0.6151], ["N", 0.8348, 0.4998, 0.6174], ["N", 0.0019, 0.8319, 0.6156], ["N", 0.0028, 0.3342, 0.6141], ["Ga", 0.1678, 0.6668, 0.5725], ["Ga", 0.3332, 0.9999, 0.5722], ["Ga", 0.1676, 0.1669, 0.5717], ["Ga", 0.3336, 0.5006, 0.5722], ["Ga", 0.499, 0.8328, 0.5718], ["Ga", 0.4989, 0.3326, 0.5723], ["Ga", 0.6661, 0.6658, 0.572], ["Ga", 0.8332, 0.9999, 0.5709], ["Ga", 0.6661, 0.1665, 0.5715], ["Ga", 0.8339, 0.5001, 0.5724], ["Ga", 0.0009, 0.8329, 0.5719], ["Ga", 0.0009, 0.3341, 0.5711], ["N", 0.0, 0.5, 0.5574], ["N", 0.1667, 0.8333, 0.5574], ["N", 0.0, 0.0, 0.5574], ["N", 0.1667, 0.3333, 0.5574], ["N", 0.3333, 0.6667, 0.5574], ["N", 0.3333, 0.1667, 0.5574], ["N", 0.5, 0.5, 0.5574], ["N", 0.6667, 0.8333, 0.5574], ["N", 0.5, 0.0, 0.5574], ["N", 0.6667, 0.3333, 0.5574], ["N", 0.8333, 0.6667, 0.5574], ["N", 0.8333, 0.1667, 0.5574], ["Ga", 0.0, 0.5, 0.5134], ["Ga", 0.1667, 0.8333, 0.5134], ["Ga", 0.0, 0.0, 0.5134], ["Ga", 0.1667, 0.3333, 0.5134], ["Ga", 0.3333, 0.6667, 0.5134], ["Ga", 0.3333, 0.1667, 0.5134], ["Ga", 0.5, 0.5, 0.5134], ["Ga", 0.6667, 0.8333, 0.5134], ["Ga", 0.5, 0.0, 0.5134], ["Ga", 0.6667, 0.3333, 0.5134], ["Ga", 0.8333, 0.6667, 0.5134], ["Ga", 0.8333, 0.1667, 0.5134], ["N", 0.1667, 0.6667, 0.4991], ["N", 0.3333, 1.0, 0.4991], ["N", 0.1667, 0.1667, 0.4991], ["N", 0.3333, 0.5, 0.4991], ["N", 0.5, 0.8333, 0.4991], ["N", 0.5, 0.3333, 0.4991], ["N", 0.6667, 0.6667, 0.4991], ["N", 0.8333, 1.0, 0.4991], ["N", 0.6667, 0.1667, 0.4991], ["N", 0.8333, 0.5, 0.4991], ["N", 0.0, 0.8333, 0.4991], ["N", 1.0, 0.3333, 0.4991], ["Ga", 0.1667, 0.6667, 0.4551], ["Ga", 0.3333, 1.0, 0.4551], ["Ga", 0.1667, 0.1667, 0.4551], ["Ga", 0.3333, 0.5, 0.4551], ["Ga", 0.5, 0.8333, 0.4551], ["Ga", 0.5, 0.3333, 0.4551], ["Ga", 0.6667, 0.6667, 0.4551], ["Ga", 0.8333, 1.0, 0.4551], ["Ga", 0.6667, 0.1667, 0.4551], ["Ga", 0.8333, 0.5, 0.4551], ["Ga", 0.0, 0.8333, 0.4551], ["Ga", 1.0, 0.3333, 0.4551], ["N", 0.0, 0.5, 0.4407], ["N", 0.1667, 0.8333, 0.4407], ["N", 0.0, 0.0, 0.4407], ["N", 0.1667, 0.3333, 0.4407], ["N", 0.3333, 0.6667, 0.4407], ["N", 0.3333, 0.1667, 0.4407], ["N", 0.5, 0.5, 0.4407], ["N", 0.6667, 0.8333, 0.4407], ["N", 0.5, 0.0, 0.4407], ["N", 0.6667, 0.3333, 0.4407], ["N", 0.8333, 0.6667, 0.4407], ["N", 0.8333, 0.1667, 0.4407], ["Ga", 0.0, 0.5, 0.3968], ["Ga", 0.1667, 0.8333, 0.3968], ["Ga", 0.0, 0.0, 0.3968], ["Ga", 0.1667, 0.3333, 0.3968], ["Ga", 0.3333, 0.6667, 0.3968], ["Ga", 0.3333, 0.1667, 0.3968], ["Ga", 0.5, 0.5, 0.3968], ["Ga", 0.6667, 0.8333, 0.3968], ["Ga", 0.5, 0.0, 0.3968], ["Ga", 0.6667, 0.3333, 0.3968], ["Ga", 0.8333, 0.6667, 0.3968], ["Ga", 0.8333, 0.1667, 0.3968], ["N", 0.1667, 0.6667, 0.3824], ["N", 0.3333, 1.0, 0.3824], ["N", 0.1667, 0.1667, 0.3824], ["N", 0.3333, 0.5, 0.3824], ["N", 0.5, 0.8333, 0.3824], ["N", 0.5, 0.3333, 0.3824], ["N", 0.6667, 0.6667, 0.3824], ["N", 0.8333, 1.0, 0.3824], ["N", 0.6667, 0.1667, 0.3824], ["N", 0.8333, 0.5, 0.3824], ["N", 0.0, 0.8333, 0.3824], ["N", 1.0, 0.3333, 0.3824], ["H", 0.3333, 1.0, 0.3595], ["H", 0.1667, 0.1667, 0.3595], ["H", 0.3333, 0.5, 0.3595], ["H", 0.5, 0.8333, 0.3595], ["H", 0.6667, 0.6667, 0.3595], ["H", 0.6667, 0.1667, 0.3595], ["H", 0.8333, 0.5, 0.3595], ["H", 0.0, 0.8333, 0.3595], ["H", 1.0, 0.3333, 0.3595], ["Ga", 0.001, 0.5048, 0.999], ["Ga", 0.1685, 0.8383, 0.0007], ["Ga", 0.9989, 0.0008, 0.9989], ["Ga", 0.1622, 0.3337, 0.0018], ["Ga", 0.3347, 0.6663, 0.0021], ["Ga", 0.3304, 0.1692, 0.0007], ["Ga", 0.5019, 0.5018, 0.0047], ["Ga", 0.6671, 0.8344, 0.9969], ["Ga", 0.5017, 0.9992, 0.0001], ["Ga", 0.665, 0.3308, 0.9964], ["Ga", 0.8322, 0.6665, 0.0001], ["Ga", 0.8365, 0.1722, 0.0005], ["N", 0.1694, 0.6713, 0.0143], ["N", 0.337, 0.0039, 0.0141], ["N", 0.162, 0.1668, 0.015], ["N", 0.332, 0.4989, 0.0159], ["N", 0.5028, 0.8339, 0.0143], ["N", 0.5007, 0.3317, 0.0145], ["N", 0.6689, 0.672, 0.0149], ["N", 0.8325, 0.0018, 0.013], ["N", 0.6663, 0.1676, 0.0138], ["N", 0.8304, 0.4984, 0.0134], ["N", 0.999, 0.8339, 0.0143], ["N", 0.9992, 0.3386, 0.0154], ["Ga", 0.1665, 0.667, 0.0582], ["Ga", 0.3343, 0.0005, 0.0581], ["Ga", 0.1655, 0.1663, 0.0585], ["Ga", 0.3326, 0.4996, 0.0592], ["Ga", 0.5015, 0.8339, 0.0581], ["Ga", 0.5008, 0.3321, 0.0583], ["Ga", 0.6682, 0.669, 0.0584], ["Ga", 0.8331, 0.9999, 0.0574], ["Ga", 0.6666, 0.1675, 0.0577], ["Ga", 0.8324, 0.4992, 0.0574], ["Ga", 0.9995, 0.8334, 0.058], ["Ga", 0.9996, 0.3342, 0.0586], ["N", 0.0, 0.5, 0.0727], ["N", 0.1667, 0.8333, 0.0727], ["N", 0.0, 0.0, 0.0727], ["N", 0.1667, 0.3333, 0.0727], ["N", 0.3333, 0.6667, 0.0727], ["N", 0.3333, 0.1667, 0.0727], ["N", 0.5, 0.5, 0.0727], ["N", 0.6667, 0.8333, 0.0727], ["N", 0.5, 0.0, 0.0727], ["N", 0.6667, 0.3333, 0.0727], ["N", 0.8333, 0.6667, 0.0727], ["N", 0.8333, 0.1667, 0.0727], ["Ga", 0.0, 0.5, 0.1166], ["Ga", 0.1667, 0.8333, 0.1166], ["Ga", 0.0, 0.0, 0.1166], ["Ga", 0.1667, 0.3333, 0.1166], ["Ga", 0.3333, 0.6667, 0.1166], ["Ga", 0.3333, 0.1667, 0.1166], ["Ga", 0.5, 0.5, 0.1166], ["Ga", 0.6667, 0.8333, 0.1166], ["Ga", 0.5, 0.0, 0.1166], ["Ga", 0.6667, 0.3333, 0.1166], ["Ga", 0.8333, 0.6667, 0.1166], ["Ga", 0.8333, 0.1667, 0.1166], ["N", 0.1667, 0.6667, 0.131], ["N", 0.3333, 1.0, 0.131], ["N", 0.1667, 0.1667, 0.131], ["N", 0.3333, 0.5, 0.131], ["N", 0.5, 0.8333, 0.131], ["N", 0.5, 0.3333, 0.131], ["N", 0.6667, 0.6667, 0.131], ["N", 0.8333, 1.0, 0.131], ["N", 0.6667, 0.1667, 0.131], ["N", 0.8333, 0.5, 0.131], ["N", 0.0, 0.8333, 0.131], ["N", 1.0, 0.3333, 0.131], ["Ga", 0.1667, 0.6667, 0.175], ["Ga", 0.3333, 1.0, 0.175], ["Ga", 0.1667, 0.1667, 0.175], ["Ga", 0.3333, 0.5, 0.175], ["Ga", 0.5, 0.8333, 0.175], ["Ga", 0.5, 0.3333, 0.175], ["Ga", 0.6667, 0.6667, 0.175], ["Ga", 0.8333, 1.0, 0.175], ["Ga", 0.6667, 0.1667, 0.175], ["Ga", 0.8333, 0.5, 0.175], ["Ga", 0.0, 0.8333, 0.175], ["Ga", 1.0, 0.3333, 0.175], ["N", 0.0, 0.5, 0.1893], ["N", 0.1667, 0.8333, 0.1893], ["N", 0.0, 0.0, 0.1893], ["N", 0.1667, 0.3333, 0.1893], ["N", 0.3333, 0.6667, 0.1893], ["N", 0.3333, 0.1667, 0.1893], ["N", 0.5, 0.5, 0.1893], ["N", 0.6667, 0.8333, 0.1893], ["N", 0.5, 0.0, 0.1893], ["N", 0.6667, 0.3333, 0.1893], ["N", 0.8333, 0.6667, 0.1893], ["N", 0.8333, 0.1667, 0.1893], ["Ga", 0.0, 0.5, 0.2333], ["Ga", 0.1667, 0.8333, 0.2333], ["Ga", 0.0, 0.0, 0.2333], ["Ga", 0.1667, 0.3333, 0.2333], ["Ga", 0.3333, 0.6667, 0.2333], ["Ga", 0.3333, 0.1667, 0.2333], ["Ga", 0.5, 0.5, 0.2333], ["Ga", 0.6667, 0.8333, 0.2333], ["Ga", 0.5, 0.0, 0.2333], ["Ga", 0.6667, 0.3333, 0.2333], ["Ga", 0.8333, 0.6667, 0.2333], ["Ga", 0.8333, 0.1667, 0.2333], ["N", 0.1667, 0.6667, 0.2477], ["N", 0.3333, 1.0, 0.2477], ["N", 0.1667, 0.1667, 0.2477], ["N", 0.3333, 0.5, 0.2477], ["N", 0.5, 0.8333, 0.2477], ["N", 0.5, 0.3333, 0.2477], ["N", 0.6667, 0.6667, 0.2477], ["N", 0.8333, 1.0, 0.2477], ["N", 0.6667, 0.1667, 0.2477], ["N", 0.8333, 0.5, 0.2477], ["N", 0.0, 0.8333, 0.2477], ["N", 1.0, 0.3333, 0.2477], ["H", 0.3333, 1.0, 0.2706], ["H", 0.1667, 0.1667, 0.2706], ["H", 0.3333, 0.5, 0.2706], ["H", 0.5, 0.8333, 0.2706], ["H", 0.6667, 0.6667, 0.2706], ["H", 0.6667, 0.1667, 0.2706], ["H", 0.8333, 0.5, 0.2706], ["H", 0.0, 0.8333, 0.2706], ["H", 1.0, 0.3333, 0.2706], ["N", 0.1876, 0.8225, 0.673], ["Ti", 0.9944, 0.3153, 0.6926], ["O", 0.4388, 0.658, 0.9078], ["O", 0.8095, 0.6572, 0.9583], ["O", 0.2912, 0.439, 0.7921], ["O", 0.2926, 0.9117, 0.8002], ["O", 0.7893, 0.3191, 0.7709], ["O", 0.6836, 0.0181, 0.7203], ["O", 0.5199, 0.1701, 0.7226], ["O", 0.1697, 0.8615, 0.9595], ["O", 0.9751, 0.6919, 0.8412], ["N", 0.4483, 0.4058, 0.9067], ["O", 0.5979, 0.4332, 0.7338], ["Hf", 0.6827, 0.1669, 0.934], ["O", 0.1549, 0.1294, 0.8991], ["Ti", 0.1911, 0.4063, 0.8325], ["O", 0.1993, 0.6171, 0.7801], ["O", 0.2007, 0.9877, 0.727], ["Hf", 0.9934, 0.4781, 0.7596], ["O", 0.0336, 0.494, 0.6716], ["O", 0.821, 0.9614, 0.8364], ["Ti", 0.4564, 0.8144, 0.9337], ["O", 0.0771, 0.0106, 0.8339], ["O", 0.6389, 0.3121, 0.6715], ["Hf", 0.1763, 0.2839, 0.7598], ["Ti", 0.4814, 0.9724, 0.8034], ["Hf", 0.479, 0.3165, 0.6983], ["O", 0.0504, 0.8722, 0.7808], ["O", 0.8281, 0.6958, 0.6714], ["N", 0.0338, 0.5425, 0.8964], ["O", 0.6573, 0.4508, 0.7907], ["Hf", 0.6369, 0.4848, 0.9357], ["Hf", 0.3873, 0.9531, 0.8809], ["O", 0.6055, 0.0639, 0.7721], ["Hf", 0.1381, 0.7012, 0.8176], ["O", 0.361, 0.8324, 0.7197], ["O", 0.5367, 0.9893, 0.8442], ["Ti", 0.0275, 0.8154, 0.7432], ["O", 0.0136, 0.312, 0.7729], ["Hf", 0.3378, 0.9829, 0.6979], ["N", 0.6524, 0.3165, 0.9528], ["Ti", 0.6962, 0.9669, 0.8653], ["O", 0.8589, 0.3076, 0.7208], ["Hf", 0.0735, 0.6975, 0.9269], ["O", 0.3643, 0.6614, 0.9608], ["O", 0.955, 0.9114, 0.7208], ["Ti", 0.4888, 0.4341, 0.8054], ["Hf", 0.2412, 0.6136, 0.8814], ["N", 0.0497, 0.2629, 0.8545], ["Ti", 0.9508, 0.9557, 0.8009], ["O", 0.0173, 0.1839, 0.724], ["Hf", 0.3548, 0.215, 0.8837], ["O", 0.1587, 0.3236, 0.6715], ["O", 0.483, 0.7948, 0.7976], ["Hf", 0.5864, 0.2619, 0.7679], ["O", 0.9929, 0.9809, 0.9572], ["O", 0.8173, 0.7564, 0.8061], ["O", 0.8271, 0.9709, 0.895], ["O", 0.1583, 0.3593, 0.9608], ["Hf", 0.53, 0.815, 0.7045], ["O", 0.8523, 0.2825, 0.907], ["O", 0.5858, 0.7773, 0.856], ["O", 0.4745, 0.4695, 0.673], ["Ti", 0.8212, 0.8314, 0.69], ["Hf", 0.5424, 0.5868, 0.879], ["O", 0.1467, 0.4706, 0.7217], ["Hf", 0.004, 0.0732, 0.868], ["N", 0.315, 0.1419, 0.6749], ["O", 0.782, 0.4032, 0.8433], ["O", 0.5742, 0.9704, 0.9019], ["N", 0.85, 0.1967, 0.6688], ["O", 0.1287, 0.1265, 0.7857], ["Hf", 0.2842, 0.1031, 0.8122], ["N", 0.6186, 0.5652, 0.8367], ["O", 0.2822, 0.1556, 0.9609], ["Ti", 0.6602, 0.6093, 0.7487], ["O", 0.3532, 0.2893, 0.8377], ["Hf", 0.337, 0.4772, 0.9369], ["O", 0.329, 0.0513, 0.9117], ["N", 0.3007, 0.3035, 0.7218], ["N", 0.2929, 0.7842, 0.9137], ["O", 0.3053, 0.044, 0.8544], ["Ti", 0.6473, 0.7337, 0.8181], ["Hf", 0.6854, 0.1736, 0.6934], ["Ti", 0.8185, 0.5805, 0.8216], ["O", 0.6743, 0.8325, 0.9549], ["O", 0.0585, 0.6613, 0.7328], ["O", 0.8391, 0.676, 0.7483], ["Hf", 0.3169, 0.4774, 0.6989], ["O", 0.9807, 0.9967, 0.669], ["Hf", 0.8258, 0.824, 0.9295], ["O", 0.9492, 0.5745, 0.7929], ["Ti", 0.014, 0.3898, 0.9342], ["O", 0.3379, 0.5198, 0.8567], ["N", 0.7111, 0.6472, 0.9043], ["Ti", 0.6322, 0.2111, 0.8452], ["Ti", 0.1685, 0.0139, 0.9373], ["O", 0.8471, 0.2062, 0.9593], ["O", 0.5172, 0.0021, 0.6723], ["O", 0.668, 0.7411, 0.7196], ["Hf", 0.8096, 0.1415, 0.7563], ["O", 0.6768, 0.8515, 0.6699], ["N", 0.1098, 0.516, 0.8385], ["Ti", 0.381, 0.6368, 0.7752], ["O", 0.547, 0.2024, 0.8807], ["O", 0.1784, 0.4348, 0.9089], ["Hf", 0.1792, 0.6655, 0.697], ["O", 0.5261, 0.9862, 0.9582], ["O", 0.8472, 0.0066, 0.7777], ["Hf", 0.9353, 0.3737, 0.8651], ["O", 0.5016, 0.4974, 0.9632], ["N", 0.5148, 0.1666, 0.811], ["O", 0.0153, 0.838, 0.9134], ["N", 0.5473, 0.6104, 0.7839], ["N", 0.0199, 0.5303, 0.9569], ["O", 0.4166, 0.6327, 0.7343], ["N", 0.3599, 0.6628, 0.6755], ["Hf", 0.1289, 0.1007, 0.7018], ["O", 0.3975, 0.2672, 0.7795], ["O", 0.2749, 0.7794, 0.8539], ["O", 0.7713, 0.1662, 0.8545]]}, "definitions": "The barrier for holes is the channel's valence edge less the insulator's, and that for electrons is the insulator's conduction edge less the channel's. By our own rule, the glass's valence edge passes over one filled level for every 20 anions, which in oxides usually puts it 0.2 to 0.7 eV under the highest, and with nitrogen can put it further. Its conduction edge passes over up to as many empty levels that are spread over fewer than ten atoms.", "run_times": ["r²SCAN and HSE06 on the channel's crystal (4 atoms): 11 s on 16 vCPUs (Intel Xeon).", "melt, quench and vibrations of the glass with PET-MAD, 6 runs (104 atoms): 2,170 to 2,314 s each on 4 vCPUs (AMD EPYC).", "r²SCAN relaxation of the glass in the DFT code, 6 runs (104 atoms): 270 to 651 s each on 16 vCPUs (AMD EPYC, Intel Xeon).", "levels of the glass in the DFT code, once with HSE06 and twice with dielectric-dependent PBE0, 6 runs (104 atoms): 491 to 787 s each on 16 vCPUs (AMD EPYC).", "melt and quench of the insulator on the channel with PET-MAD, 10 runs (289 atoms): 822 to 1,958 s each on 16 vCPUs (AMD EPYC, Intel Xeon).", "r²SCAN relaxation of the stack in the DFT code, 10 runs (379 atoms): 500 to 854 s each on 16 vCPUs (AMD EPYC, Intel Xeon)."]}